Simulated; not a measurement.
{"formula": "Sc4Ga5Si2", "space_group": "P2/m", "property": "Bader charges", "method": {"name": "r²SCAN, with Bader's analysis of the density", "program": "our DFT code", "known_error": "In our tests on over 100 crystals, our DFT code's and VASP's mean charges of an element differed by 0.01 e in the median, and by about 0.3 e at most, in perchlorates, where our DFT code's match a calculation with all the electrons."}, "notes": ["Sites are numbered by element in the order of the structure's list, and are given only where an element's atoms differ by 0.05 e or more.", "A Bader charge is not an oxidation state: in a salt it's usually smaller, and in an alloy it also counts how the atoms share the space.", "Our own script averages the atoms' charges, and gives any maximum of the density on a bond between two like atoms of a non-metal or metalloid to those atoms.", "Electrons between the atoms, as in an electride, count as an atom's unless the density has a maximum there."], "values": {"mean_charges_e": {"Sc": 1.49, "Ga": -0.73, "Si": -1.15}, "charges_of_unlike_sites_e": {"Ga1": -0.65, "Ga2": -0.72, "Ga3": -0.78}, "mean_basin_volumes_Å3": {"Sc": 11.9, "Ga": 22.1, "Si": 21.1}}, "structure": {"cell": {"a": 6.627, "b": 3.909, "c": 7.74, "beta": 92.57}, "sites": [["Sc", "2m", 0.2617, 0, 0.5948], ["Sc", "2m", 0.2844, 0, 0.1353], ["Ga", "1b", 0, 0.5, 0], ["Ga", "2n", 0.0456, 0.5, 0.3384], ["Ga", "2n", 0.3637, 0.5, 0.8744], ["Si", "2n", 0.4163, 0.5, 0.3673]], "relaxed_in": "r²SCAN", "starting_structure": "a calculated one from the Alexandria database"}, "ground_state": {"method": "r²SCAN", "program": "our DFT code", "energy_above_hull_meV_per_atom": 70, "magnetic_order": "none"}, "run_times": {"this_property": ["Our DFT code, r²SCAN single point with Bader charges (11 atoms, 420 k-points): 14 s on 16 vCPUs (AMD EPYC)."]}}